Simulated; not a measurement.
{"formula": "LiMg(NH3)2(BH4)3", "space_group": "P6_3/m", "property": "lattice thermal conductivity", "of": {"temperature_K": 600}, "method": {"name": "the phonons' Boltzmann equation with three-phonon, four-phonon and isotope scattering, and wave-like tunnelling between branches, on forces from r²SCAN", "program": "The DFT code, phono3py 4.13 and FourPhonon 1.3, with our own scripts for the force constants", "known_error": "In our tests near 300 K, some in PBEsol, crystals that were too anharmonic for this method or had imaginary modes came out at 0.3 to 4 times the measured value."}, "notes": ["The crystal is taken as perfectly ordered, and any mixing of its elements on one kind of site, as in a solid solution, would usually lower the conductivity, and greatly if their masses differ widely.", "Wavevectors q are in the reciprocal axes of the conventional cell.", "The remaining notes are on the crystal's structure and ground state.", "The gap in r²SCAN is typically 20 to 30% too narrow, by our tests."], "caution": "Some of these results are doubtful; see the notes after them.", "structure": {"cell": {"a": 7.778, "c": 7.845}, "sites": [["Li", "2b", 0, 0, 0], ["Mg", "2c", "1/3", "2/3", 0.25], ["B", "6h", 0.0567, 0.3061, 0.25], ["N", "4f", "1/3", "2/3", 0.5205], ["H", "6h", 0.0313, 0.4496, 0.25], ["H", "6h", 0.1247, 0.7674, 0.25], ["H", "12i", 0.0221, 0.7881, 0.6216], ["H", "12i", 0.227, 0.6921, 0.5698]], "relaxed_in": "r²SCAN", "starting_structure": "a calculated one from the Open Quantum Materials Database"}, "values": {"conductivity_W_per_m_K": null}, "ground_state": {"method": "r²SCAN", "program": "dft", "energy_above_hull_meV_per_atom": 0, "magnetic_order": "none"}, "notes_on_the_results": {"notes": ["The conductivity isn't settled, since at 600 K the calculated widths of its phonons are on average 77.9% of their frequencies, counting none as over 100%, and we trust this perturbation theory only up to 8%. Without four-phonon scattering, whose calculated rates are unsure once they are so high, the mean width would be 18.1%. The fitted force constants give no imaginary phonon.", "The mesh of phonons is too coarse for it. The solution itself came to 3.98 W/(m K), as a mean over directions. That and the figures below may be far off, and count as no values. In our tests, crystals that were too anharmonic mostly came out at 0.4 to 0.9 times their measured conductivities, but CuI at 4 times. The force constants were fitted to the forces in 28 randomly displaced supercells, with Born charges found by perturbation theory with r²SCAN.", "By direction, the solution came to 4.39 W/(m K) in the plane of a and b, and 3.16 along c. These values by direction aren't settled, since the mesh of phonons is too coarse for them.", "The heat capacity is 3.07 MJ/(m³ K). In displacements as large as classical thermal motion's, the cubic forces are 27% of the harmonic ones. The strongest bonds set that figure, which says little of a loosely held atom. Over all the modes, most of which carry little heat, the phonons' widths are on average 77.9% of their frequencies, and would be 18.1% without four-phonon scattering. Four-phonon collisions make 69% of the scattering of those that carry the heat.", "Half of the heat is carried by phonons below 45 cm⁻¹, and nine tenths below 162, in a spectrum that reaches 3516 and whose widest gap runs from 2493 to 3409. Half is carried by free paths of over 0.46 nm, in modes that hold 0.16% of the heat capacity. Half is carried by phonons that are faster than 3.0 km/s, and half by those that live longer than 0.20 ps. These medians follow whichever modes still carry the heat, so more scattering can raise them.", "By frequency, in steps of 50 cm⁻¹ from zero, the shares of the heat are 57, 25, 8, 2, 2, 1 and 3%, with 3% above 350. By branch, counted from the lowest at each wavevector, the first 6 carry 12, 52, 12, 3, 1 and 2%, and the other 144 together 18%.", "These are the 8 modes with the largest shares of the heat on this mesh of 125 wavevectors, each with its number of equivalent wavevectors, its frequency, speed and lifetime, and their joint share: branch 2 at q = (1/5, 0, 0), ×6, 32 cm⁻¹, 3.1 km/s, 1.3 ps, 36.3%; branch 3 at q = (0, 0, 1/5), ×2, 49 cm⁻¹, 5.4 km/s, 0.20 ps, 5.3%; branch 2 at q = (1/5, 1/5, 0), ×6, 54 cm⁻¹, 2.8 km/s, 0.28 ps, 5.0%; branch 2 at q = (1/5, 0, 1/5), ×12, 45 cm⁻¹, 3.2 km/s, 0.09 ps, 4.7%; branch 1 at q = (1/5, 0, 1/5), ×12, 39 cm⁻¹, 2.7 km/s, 0.12 ps, 4.4%; branch 3 at q = (1/5, 0, 0), ×6, 59 cm⁻¹, 5.6 km/s, 0.04 ps, 4.1%; branch 2 at q = (0, 0, 1/5), ×2, 25 cm⁻¹, 2.9 km/s, 0.28 ps, 2.1%; branch 1 at q = (0, 0, 1/5), ×2, 25 cm⁻¹, 2.9 km/s, 0.28 ps, 2.1%. The modes nearest Γ also stand for the longer waves that the mesh misses, so their shares, and those of the lowest frequencies, depend on the mesh. The four-phonon rates are sampled at random, so the lifetime and share of a mode that is scattered mostly that way can be far off.", "It would be 10% higher without four-phonon scattering, the same with one isotope of each element, and the same by relaxation times. Tunnelling between modes gives 99% of it, or 4.0 W/(m K), which is left out of the shares of the heat above. In grains of 100 nm, whose walls scatter every phonon, it is 3.98 W/(m K), or 100% as much. That includes 4.0 W/(m K) of tunnelling, which was calculated again with the walls' scattering added to the modes' widths. Of the heat in those grains, tunnelling aside, half is carried below 47 cm⁻¹ and nine tenths below 166, and the lowest three branches carry 75%. Tunnelling isn't calculated again for the mean values without four-phonon scattering and with one isotope of each element, but is held at 4.0 W/(m K).", "By the fitted force constants, the lowest optical mode at Γ is 96 cm⁻¹, moving the atoms mostly along c, with 41% of its kinetic energy on N, 39% on Mg and 17% on H; and the lowest mode of the waves that double the cell, at A, is 60 cm⁻¹, moving the atoms mostly perpendicular to c, with 29% of its kinetic energy on N, 24% on B, 22% on Mg and 19% on H. A mode can be low because its atoms are heavy, so these shares needn't show which atom is held most loosely.", "At 600 K its phonons are strongly damped. Heat then also shifts their frequencies, which is left out, and can change the value by a third or more. The widths and the four-phonon share may be too high, and the conductivity too low, since the crystal has stiff bonds, with phonons up to 3516 cm⁻¹, and where such bonds swing, as in a molecular ion, this method can overstate four-phonon scattering. Hydrogen's zero-point motion is large, and its effect on the force constants is left out. In our test, r²SCAN gave LiH 1.5 times its measured conductivity, and NaH 3 times a pressed pellet's.", "A separate calculation of its harmonic spectrum, by frozen waves, found no imaginary mode at its own wavevectors.", "The remaining notes are on the crystal's structure and ground state.", "The crystal's relaxation began in space group P6_3 with 50 atoms in the primitive cell, and ended within 0.03 Å of the higher symmetry of space group P6_3/m."]}, "run_times": {"this_property": ["Drawing of randomly displaced supercells: 4 s on 4 vCPUs (AMD EPYC).", "r²SCAN single point, 32 runs: from 6 s (150 atoms, 2 k-points) to 29 s (250 atoms, 2×2×2 k-mesh) on 16 vCPUs (AMD EPYC), summing to 6.9 min.", "r²SCAN DFPT permittivity and Born charges with their ground state (50 atoms, 3×3×3 k-mesh, further k-points of its own for the field's response): 18 s on 16 vCPUs (AMD EPYC).", "phono3py and FourPhonon, phonon Boltzmann transport with three-phonon scattering and randomly sampled four-phonon processes, after a fit of force constants to given forces (50 atoms, 125 three-phonon q-points): 7.9 min on 16 vCPUs (AMD EPYC).", "Together these used 4.0 vCPU-hours."]}}